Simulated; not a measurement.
{"series": "Knocking Hf, kicked with one shared ligand, off hydroxylated monoclinic HfO₂(-111), with 2.3 terminal OH and 2.3 bridging OH per nm², along the normal, after a modification (OH replaced by Br)", "what_changes": "the coverage, and with it the site", "about": "These values are gathered from the members' own records, and the series may have further members that aren't given here. A pair of members is compared in the methods that have both. The methods disagree on it if two put it in opposite orders, each by more than any stated margin, and it's otherwise too close to tell if one is within that margin. Signs are counted likewise. A percentage is null where the mean size is within the margin. Agreement between methods doesn't show that they're right.", "quantities": [{"quantity": "the frozen removal energy, in eV", "methods_and_checks": ["In VASP, on few k-points. The energy to take the kicked atoms far away with every atom frozen, theirs and the slab's, as single points on the r²SCAN structure. The slab and the free atoms are each neutral, and each the lowest that a few starting spins led to. The other methods start from r²SCAN's electronic states, and only rVV10 has long-range dispersion. Nothing relaxes, so it's more than a desorption energy. It can't be measured."], "members": [{"member": "1 in the cell, or 0.8 per nm²: HfBr from atom 106, with 8 bonds to Hf and O", "note": "Its own record lists doubts.", "r²SCAN": 23.85, "r²SCAN+rVV10": 24.34, "PBEsol": 23.66, "RPBE": 20.93, "HSE06": 24.02}, {"member": "4 in the cell, or 3.1 per nm²: HfBr from atom 106, with 7 bonds to Br, Hf and O", "note": "Its own record lists doubts.", "r²SCAN": 21.05, "r²SCAN+rVV10": 21.57, "PBEsol": 20.8, "RPBE": 18.25, "HSE06": 21.1}], "agreement": {"margin": 0.1, "all methods": {"on_each_member's_sign": {"agree": 2, "disagree": 0}, "on_each_pair's_order": {"agree": 1, "disagree": 0}}, "r²SCAN+rVV10 against r²SCAN": {"on_each_member's_sign": {"agree": 2, "disagree": 0}, "on_each_pair's_order": {"agree": 1, "disagree": 0}, "mean_difference": 0.505, "mean_absolute_difference_as_percent_of_the_mean_size": 2.2, "mean_absolute_difference_in_changes_between_members_as_percent_of_their_mean_size": 1.1}, "PBEsol against r²SCAN": {"on_each_member's_sign": {"agree": 2, "disagree": 0}, "on_each_pair's_order": {"agree": 1, "disagree": 0}, "mean_difference": -0.22, "mean_absolute_difference_as_percent_of_the_mean_size": 1.0, "mean_absolute_difference_in_changes_between_members_as_percent_of_their_mean_size": 2.1}, "RPBE against r²SCAN": {"on_each_member's_sign": {"agree": 2, "disagree": 0}, "on_each_pair's_order": {"agree": 1, "disagree": 0}, "mean_difference": -2.86, "mean_absolute_difference_as_percent_of_the_mean_size": 12.7, "mean_absolute_difference_in_changes_between_members_as_percent_of_their_mean_size": 4.3}, "HSE06 against r²SCAN": {"on_each_member's_sign": {"agree": 2, "disagree": 0}, "on_each_pair's_order": {"agree": 1, "disagree": 0}, "mean_difference": 0.11, "mean_absolute_difference_as_percent_of_the_mean_size": 0.5, "mean_absolute_difference_in_changes_between_members_as_percent_of_their_mean_size": 4.3}}}]}